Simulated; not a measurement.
{"formula": "MgHgSn2As4", "space_group": "I-4", "property": "point defect", "of": {"defect": "Sn vacancy", "site": ["Sn", "2d", 0, 0.5, 0.75]}, "method": {"name": "HSE06 supercell at one k-point, with the atoms held where r²SCAN+rVV10 left them after a search in PBEsol, and corrected for its size", "program": "VASP 6.6.1, with our DFT code for the band gap and the permittivities, our DFT code for the step to the valence-band top, and pydefect 0.10.1 for the correction", "known_error": "This sort of defect wasn't checked systematically, but donors' levels deeper than 0.1 eV were 0.3 eV from measured ones on average, and anion vacancies' 0.5 eV. Any check of this hybrid's levels against measurement, here or in the notes, used r²SCAN's step from the supercell's highest filled level to the valence-band top. None was repeated with the hybrid's own step, which is used here. That step is calculated in our DFT code, and is taken to be the same in VASP."}, "notes": ["Charges from +2 to −4 were calculated, in a supercell of 48 atoms whose images lie 11.3 Å apart. There, at one mean-value k-point, away from Γ, VASP relaxed 46 defect structures with PBEsol, and then, with r²SCAN+rVV10, the best at each charge that the defect held. A relaxation stops, often at its first step in the second functional, once it is predicted to gain under 4 meV more in the first or 8 meV in the second, and that gain is counted. One that runs out of steps may have up to 50 meV left. The size correction (after Kumagai and Oba) uses a static permittivity of 15.8 to 17.1 by axis, from our DFT code's perturbation theory with r²SCAN. That functional gives this crystal a direct gap of only 0.19 eV, so the permittivity is a rough one, from a coarse k-mesh that avoids the points of high symmetry. Of two sites it is on the one that is lowest at a charge of −4, by 0.22 eV in PBEsol. Its other charges were started only there, and on another site its levels may differ.", "The remaining notes are on the crystal's structure and ground state.", "The ground state's two gaps alone don't show whether spin–orbit coupling has inverted the bands."], "caution": "Some of these results are doubtful; see the notes after them.", "structure": {"cell": {"a": 6.095, "c": 11.921}, "sites": [["Mg", "2a", 0, 0, 0], ["Hg", "2c", 0, 0.5, 0.25], ["Sn", "2b", 0, 0, 0.5], ["Sn", "2d", 0, 0.5, 0.75], ["As", "8g", 0.2467, 0.2518, 0.8766]], "relaxed_in": "r²SCAN+rVV10", "starting_structure": "a calculated one from the Open Quantum Materials Database"}, "values": {"host_band_gap_eV": 0.46, "stable_charges": [2, 0], "further_charges_may_be_stable": true, "transition_levels": [{"charges": "+2/0", "above_valence_band_eV": 0.14, "below_conduction_band_eV": 0.31}]}, "ground_state": {"method": "r²SCAN+rVV10", "program": "our DFT code", "energy_above_hull_meV_per_atom": 13, "magnetic_order": "none"}, "notes_on_the_results": {"notes": ["VASP then ran HSE06 on four of the defect's structures and on the perfect cell, with the atoms held. Those are the states that were stable in r²SCAN or might become so, and the hybrid hasn't tested any other charge. The valence-band top is the perfect cell's highest level, moved by HSE06's own step from its k-point to the true top, and the gap of 0.5 eV is HSE06's by our DFT code. These values leave out spin–orbit coupling, which narrows the ground state's gap by 0.09 eV. The step from the perfect cell's highest filled level to the valence-band top is 0.23 eV, by two HSE06 runs in our DFT code on r²SCAN+rVV10's structures: the perfect supercell at its one k-point, and the crystal's own cell on a k-mesh. Having only one k-point shifts that level, usually downwards through the exact exchange, and counting the step from it cancels that error.", "A hybrid can put a charge's structures and spins in another order than r²SCAN+rVV10 does, and tends to favour bonds between anions. So any other one that r²SCAN+rVV10 had relaxed was to be repeated too, if by r²SCAN+rVV10's differences of energy it would come within 0.2 eV of being stable in HSE06, within 0.5 eV at a charge that HSE06 hadn't yet run, or within 0.8 eV where it has more such bonds than r²SCAN+rVV10's choice. That added one run, at a charge of +2, but that changes none of the stable states.", "As the Fermi level rises through the gap, the defect's charge goes from +2 to 0. (+2/0) lies 0.14 eV above the valence-band top and 0.31 eV below the conduction-band bottom. It takes more than one electron at once, but there the charge +1 lies 0.09 eV higher, so near that a negative U isn't shown. No negative state was found to be stable in the gap.", "Counting from the valence-band top, the study from r²SCAN+rVV10's energies, in the same gap, has (+2/0) at 0.05 eV.", "At a charge of 0, one As atom nearby moves 2.5 Å, into the empty site, and then has 3 As at 2.49 Å. At a charge of +2, one As atom nearby moves 2.4 Å, into the empty site, and then has 3 As at 2.48 Å.", "At a charge of −2 or above, the vacancy's holes can bond the anions around it in many ways. So further starting structures brought those anions together, or moved one towards the empty site. The most promising new structures, if any, were also relaxed in r²SCAN+rVV10, and count where it finds them clearly lower. A still lower one isn't ruled out. That near the valence-band top, and at so high a charge, (+2/0) may not lie in the gap at all, given the error of the correction for the cell's size.", "At a charge of 0 and +2 it has in effect become As on Sn's site beside a vacancy of As. No barrier to that change was calculated, so a plain vacancy may persist, with other levels. Only the nearest neighbours are listed, so longer bonds may be left out.", "The remaining notes are on the crystal's structure and ground state.", "In r²SCAN+rVV10, a gap as narrow as this crystal's is often half the real one, or less."]}, "run_times": {"this_property": ["Our DFT code, r²SCAN single point, 2 runs (8 atoms): 10 s (4×4×4 k-mesh) and 21 s (200 k-points) on 4 vCPUs (Intel Xeon Platinum 8259CL).", "Our DFT code, r²SCAN single point with band energies, 3 runs (8 atoms, 5×5×5 k-mesh): from 15 s (bands at 3 k-points) to 30 s (bands at 97 k-points) on 4 vCPUs (Intel Xeon), summing to 62 s.", "Our DFT code, HSE06 single point (8 atoms, 75 k-points): 71 s on 16 vCPUs (AMD EPYC).", "Our DFT code, HSE06 single point with band energies (8 atoms, 75 k-points, bands at 3 k-points): 2.0 min on 16 vCPUs (AMD EPYC).", "Our DFT code, r²SCAN single point with band energies (8 atoms, 75 k-points, bands at 4 k-points): 12 s on 4 vCPUs (AMD EPYC).", "Our DFT code, r²SCAN DFPT permittivity and Born charges with their ground state (8 atoms, 4×4×4 k-mesh): 3.4 min on 16 vCPUs (AMD EPYC).", "Our DFT code, r²SCAN DFPT Γ-point phonons with their ground state (8 atoms, 4×4×4 k-mesh): 11 min on 16 vCPUs (AMD EPYC).", "pydefect, finite-size charge corrections, 47 runs: 2 to 4 s each on 4 vCPUs, summing to 2.4 min.", "Our DFT code, HSE06 single point of the perfect supercell for the step to the valence-band top (48 atoms, 1 k-point): 13 s on 16 vCPUs (Intel Xeon).", "Our DFT code, HSE06 single point with band edges for the step to the valence-band top (8 atoms, 125 k-points): 16 s on 16 vCPUs (Intel Xeon).", "Its runs, timed or not, include those on the perfect crystal, and the semilocal search for the defect's structures."]}}